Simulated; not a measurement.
{"formula": "V2O3(SeO3)2", "space_group": "P2_1/c", "property": "orbital make-up of the electronic states", "method": {"name": "r²SCAN+rVV10, with Löwdin's projections of the states", "program": "our DFT code", "known_error": "In our tests on 61 crystals, our DFT code and VASP agreed within 0.05 eV on a centre and 1 point on a share nine times in ten, but another choice of orbitals often changes a share by 10 to 60% of itself, and typically moves a centre by 0.1 eV, or by 0.3 for an early metal's d and 0.7 for a metal's p."}, "notes": ["Our DFT code projects the states on free atoms' orbitals, made orthogonal by Löwdin's method, and our own script averages over energy, so counts and shares are approximate.", "A shell's centre is the mean energy of the middle 80% of its filled states, over all its element's atoms, and its marks are the means around their 10% and 90% points. Its count includes its share of the bonds, so a formally empty shell has one too.", "What a shell has below the lowest energy that is counted, as in the 2s bands of N, O and F, is left out, so its count can be short.", "Energies are from the valence-band top, and states are counted down to −12 eV. A shell may have gaps between its marks, so its centre is a mean and needn't be a level. Weight in a distant band can pull a mark far out, and the centre too.", "The shares of the highest filled and the lowest empty state are means over any states that are degenerate with them. Those within 0.3 eV can differ, since a flatter band nearby can outweigh that state.", "The rest of the states lies in shells that aren't named, such as most elements' outer s, or in no orbital, as between the atoms. Most metals' empty p shells aren't projected on, so their neighbours' counts and shares take in part of that weight.", "These states are calculated without spin–orbit coupling, which would split Se 4p.", "The remaining notes are on the crystal's structure and ground state.", "In our tests on thirteen oxides of pentavalent V, the gap in r²SCAN was from 13% narrower than the measured one to 30% wider, and more often wider."], "caution": "The crystal's structure or ground state is in some doubt; see the notes after the results.", "structure": {"cell": {"a": 7.046, "b": 7.008, "c": 13.91, "beta": 101.2}, "sites": [["V", "4e", 0.0385, 0.1688, 0.4253], ["V", "4e", 0.388, 0.1286, 0.6313], ["Se", "4e", 0.0435, 0.72, 0.3581], ["Se", "4e", 0.4016, 0.6787, 0.6266], ["O", "4e", 0.0643, 0.537, 0.8412], ["O", "4e", 0.0918, 0.6967, 0.4829], ["O", "4e", 0.1708, 0.1707, 0.8932], ["O", "4e", 0.1864, 0.0618, 0.5305], ["O", "4e", 0.2023, 0.7355, 0.1656], ["O", "4e", 0.2025, 0.1924, 0.1654], ["O", "4e", 0.4672, 0.0974, 0.766], ["O", "4e", 0.4717, 0.7281, 0.4073], ["O", "4e", 0.4924, 0.1029, 0.3867]], "relaxed_in": "r²SCAN+rVV10", "starting_structure": "a calculated one from the Materials Project"}, "values": {"filled_shells": {"V 3d": {"electrons_per_atom": 2.9, "centre_eV": -3.29, "lower_mark_eV": -5.7, "upper_mark_eV": -1.5}, "Se 4p": {"electrons_per_atom": 2.0, "centre_eV": -4.62, "lower_mark_eV": -6.2, "upper_mark_eV": -1.2}, "O 2p": {"electrons_per_atom": 4.8, "centre_eV": -2.54, "lower_mark_eV": -5.7, "upper_mark_eV": -0.5}}, "shares_within_0.3_eV_of_the_valence_band_top_percent": {"O 2p": 81, "Se 4p": 8, "V 3d": 3, "the rest": 9}, "shares_within_0.3_eV_of_the_conduction_band_bottom_percent": {"V 3d": 78, "O 2p": 17, "Se 4p": 3, "the rest": 2}, "shares_of_the_highest_filled_state_percent": {"O 2p": 77, "Se 4p": 10, "V 3d": 2, "the rest": 12}, "shares_of_the_lowest_empty_state_percent": {"V 3d": 79, "O 2p": 13, "Se 4p": 4, "the rest": 3}}, "ground_state": {"method": "r²SCAN+rVV10", "program": "our DFT code", "energy_above_hull_meV_per_atom": 0, "magnetic_order": "none"}, "notes_on_the_results": {"notes": ["The remaining notes are on the crystal's structure and ground state.", "Learned potentials relaxed some other structures of this formula and put them higher, and DFT didn't calculate them, so one may still be lower."]}, "run_times": {"this_property": ["Our DFT code, r²SCAN+rVV10 single point with density of states (52 atoms, 48 k-points, 256-point k-mesh for the density of states): 3.0 min on 16 vCPUs (AMD EPYC)."]}}